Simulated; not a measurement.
{"formula": "Ba2SrTeO6", "space_group": "R-3", "property": "point defect", "of": {"defect": "O vacancy"}, "method": {"name": "r²SCAN supercell at one k-point, searched from several starting structures in PBEsol, corrected for its size, and set against HSE06's band edges", "program": "VASP 6.6.1, with our DFT code for the band edges and the permittivity, and pydefect 0.10.1 for the correction", "known_error": "Seven anion vacancies' levels were 0.6 eV from measured ones on average; formation energies were 0.5 eV off for Schottky and Frenkel pairs, nearly all in halides, and a like calculation of neutral oxygen vacancies was 0.8 eV off."}, "notes": ["Charges from +2 to 0 were calculated, in a supercell of 60 atoms whose images lie 10.4 Å apart. There, at one mean-value k-point, away from Γ, VASP relaxed six defect structures with PBEsol, and then, with r²SCAN, the best at each charge that the defect held. A relaxation stops, often at its first step in the second functional, once it is predicted to gain under 4 meV more in the first or 8 meV in the second, and that gain is counted. One that runs out of steps may have up to 50 meV left. The size correction (after Kumagai and Oba) uses a static permittivity of 15.0 to 19.5 by axis.", "The remaining notes are on the crystal's structure and ground state.", "The gap in r²SCAN is typically 20 to 30% too narrow, by our tests."], "caution": "Some of these results are doubtful; see the notes after them.", "structure": {"cell": {"a": 6.113, "c": 14.745}, "sites": [["Ba", "6c", 0, 0, 0.2516], ["Sr", "3a", 0, 0, 0], ["Te", "3b", 0, 0, 0.5], ["O", "18f", 0.0399, 0.4721, 0.2422]], "relaxed_in": "r²SCAN", "starting_structure": "a calculated one from the Materials Project"}, "values": {"host_band_gap_eV": 5.28, "stable_charges": [2, 0], "further_charges_may_be_stable": true, "transition_levels": [{"charges": "+2/0", "above_valence_band_eV": 2.54, "below_conduction_band_eV": 2.74}], "formation_energy_with_fermi_level_at_valence_band_top_eV": {"+2": -3.41, "+1": -0.86, "0": 1.67}, "formation_energy_with_fermi_level_in_mid_gap_eV": 1.67, "growth_for_these_energies": {"favours_the_defect": "most", "chemical_potentials_from_elements_at_0_K_eV": {"O": -2.43}, "in_equilibrium_with": ["solid SrO from the Materials Project", "solid Ba₂OTe from the Materials Project"]}, "opposite_growth": {"chemical_potentials_from_elements_at_0_K_eV": {"O": -1.1}, "in_equilibrium_with": ["O₂ gas at 1000 K and 1 bar"], "adds_to_formation_energy_eV": 1.33}, "capture_of_a_carrier": {"charge_before": 2, "captures": "electron", "zero_phonon_line_eV": 2.74, "relaxation_energy_eV": 2.04, "mean_phonon_energy_meV": 43, "huang_rhys_factor": 47.4, "classical_barrier_to_nonradiative_capture_eV": 0.06, "emission_peak_if_radiative_eV": null, "emission_width_at_300_K_eV": null}}, "ground_state": {"method": "r²SCAN", "program": "our DFT code", "energy_above_hull_meV_per_atom": 0, "magnetic_order": "none"}, "notes_on_the_results": {"notes": ["Aligned by the mean electrostatic potential, HSE06's valence-band top lies 0.80 eV below r²SCAN's, and its conduction-band bottom 0.24 eV above r²SCAN's, whose gap is 4.24 eV with the supercell's settings. These values leave out spin–orbit coupling, which hardly changes the ground state's gap. Unless it is said below, a deep level stays put while those edges move, so its depth changes by that edge's shift.", "The level (+2/0) takes more than one electron at once, but there the charge +1 lies 0.01 eV higher, so near that a negative U isn't shown.", "At a charge of +2, its nearest Te (at first 1.93 Å away) moves about 0.05 Å outwards. At a charge of 0, its nearest Te (at first 1.93 Å away) moves about 0.2 Å inwards.", "At a charge of +2 the defect can capture an electron from the conduction-band bottom, which frees 2.74 eV. The atoms then move, by 8.2 amu^½ Å in mass-weighted distance, and give 2.04 eV to phonons, so the emission peaks at 0.70 eV. Of that relaxation, 0.44 eV is the correction for the cell's size, mostly for the ions' polarisation beyond it. The motion and its forces are only those within the cell. By the forces that set off that motion, the phonons' mean energy is 43 meV, and so the Huang–Rhys factor is 47. That makes the band 0.70 eV wide at half its height in the cold, and 0.85 eV at 300 K. The two states' parabolas cross 0.06 eV up, which is the classical barrier to capture without light. Any error in HSE06's gap passes into these energies. This capture is at the level (+2/+1), 2.54 eV above the valence-band top and 2.74 eV below the conduction-band bottom. That isn't among the levels above, since the state at a charge of +1 misses being stable by 0.01 eV where it comes nearest. In that state, with one unpaired electron and 92% of the atoms' spin on one Te and four O, its nearest Te (at first 1.93 Å away) moves about 0.05 Å inwards. Stiff modes rule the phonons' mean energy, so the Huang–Rhys factor is a lower bound. By these energies so much of what the capture frees goes to phonons that it would hardly give light, so its peak and width are only for information. The electron is taken from its band's edge, though by this method it first traps itself in this crystal, by 0.79 eV, which would lower the zero-phonon line by as much. In our tests in GaN, this method's emission peaks were 0.15 to 0.9 eV too low.", "No run was made at a negative charge, since the search stops where PBEsol shows no level of the defect's own for more electrons, so such a state isn't ruled out.", "O₂ is taken as no richer than at 1000 K and 1 bar, and all else is at 0 K. With the Fermi level less than 1.70 eV above the valence-band top its energy is below zero, so it would form until it had pushed the Fermi level back.", "HSE06 often makes so wide a gap too narrow, by a few tenths of an eV or, in the widest, by over 2 eV, so levels may lie further from one edge or both than is given, and one just inside the true gap may be missed. The edges' error also passes into the formation energies of charged states, and of those with a shallow or localised carrier."]}, "run_times": {"this_property": ["Our DFT code, r²SCAN single point (10 atoms, 4×4×4 k-mesh): 6 s on 4 vCPUs (AMD EPYC).", "Our DFT code, HSE06 single point with band energies (10 atoms, 3×3×3 k-mesh, bands at 4 k-points): 30 s on 16 vCPUs (AMD EPYC).", "Our DFT code, r²SCAN single point with band energies (10 atoms, 5×5×5 k-mesh, bands at 4 k-points): 7 s on 4 vCPUs (AMD EPYC).", "Our DFT code, r²SCAN DFPT Γ-point phonons, permittivity and Born charges with their ground state (10 atoms, 4×4×4 k-mesh, further k-points of its own for the field's response): 24 s on 16 vCPUs (AMD EPYC).", "pydefect, finite-size charge corrections, 8 runs: 2 to 3 s each on 4 vCPUs (AMD EPYC), summing to 23 s.", "Its runs, timed or not, include those on the perfect crystal, and any on an element, but not those behind its hull of competing phases."]}}